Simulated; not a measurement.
{"formula": "In2Se3", "space_group": "P6_1", "property": "barrier to an atom's migration", "of": {"atom": "Se", "mechanism": "interstitial", "path": "the easiest"}, "method": {"name": "r²SCAN+rVV10 in a supercell, on paths from nudged elastic bands in the learned potential PET-MAD", "program": "The DFT code, with UPET 0.3.1 and ASE 3.30 for the paths", "known_error": "For insulators' own interstitials we have compared only four barriers with measurements, and plain r²SCAN was 0.2 to 0.4 eV too low for F in three fluorites, and 0.06 for Ag in AgBr."}, "notes": ["The barrier is the least energy, above the lowest form of one isolated interstitial, at which the hops that were found join into an endless path. The energy to make the interstitial, its binding to other defects, and zero-point motion are left out.", "The supercell has 90 atoms and repeats every 12.5 Å, with the crystal's lattice held. The supercell is neutral, but its interstitial may pass charge to the crystal's bands, and a real one may be charged.", "The potential's own figures, the hops' lengths and the size corrections come from structures that the learned potential PET-MAD relaxed and DFT didn't. The potential was trained on r²SCAN.", "Each energy has its own size correction, for the strain between the defect and its periodic copies, which the potential finds in a cell of 270 atoms.", "The limiting hop is that of DFT's path, and needn't be the one that sets the potential's own barrier.", "An element's sites are numbered in the order in which the structure lists them.", "The search follows a limited number of forms and hops, and can miss a lower path.", "Fixed settings of the search for hops, unless a run says otherwise: BFGS relaxes the defect's forms to 0.015 eV/Å or for 150 steps, whichever comes first. Each hop is first relaxed halfway along, in up to 5 of the roomiest ways past the atoms in between. Only hops that may bear on a barrier, and a few more, get a band, by one of those ways. Another way gets one only if its middle lies below that band's top, so a lower way can be missed. A band starts with 5 to 9 images between its ends, and has springs of 1 eV/Å² and the improved tangent. FIRE moves it to 0.3 eV/Å or for 25 steps, and then, with its top image climbing and looser limits for the others, to 0.04 eV/Å or for 80 steps. A band that passes a resting place is split there. A top image that hasn't settled is then moved on its own, by BFGS. A hop is given up if its ends relax to other places, if over 0.12 eV/Å is left on its top image, or if an atom jumps over 2.2 Å between images. In a larger cell BFGS relaxes each form and saddle to 0.01 eV/Å or for 110 steps, with a saddle kept from moving along its unstable mode, or along its band if none is found. It counts as lost there if its fastest atom's distance to one of its 4 nearest neighbours changes by over 0.3 Å. Any band still running 120 minutes into the search is stopped, and so is any relaxation at 180 minutes.", "Fixed settings of the denser bands in PET-MAD: up to 12 hops that still have no saddle, and may decide the easiest path or the barrier that was asked for, get such bands from two starts, and keep the lower. Those have 7 to 35 images between their ends, whatever number the run has set, and springs of 5 eV/Å². FIRE moves them whole for up to 250 steps, and only then do their top images climb, by BFGS. They are given up 220 minutes into the search, and in this potential the search's other two limits on time are 180 minutes longer than usual.", "Fixed settings of DFT's correction of a hop: it takes up to 10 quasi-Newton steps, which start from the potential's force constants and move no atom over 0.2 Å. They end once the next is predicted to change the energy by under 0.02 eV, or 0.06 after the last that is allowed, and that change is added. A saddle whose first forces reach 0.15 eV/Å (rms) is also tested by a step off it, if any step is left.", "The remaining notes are on the crystal's structure and ground state.", "The gap in r²SCAN+rVV10 is typically 20 to 30% too narrow, by our tests."], "caution": "Some of these results are doubtful; see the notes after them.", "values": {"barrier_eV": 0.33, "path_crosses_the_crystal": "along c", "hops_calculated_in_DFT": [{"between": "form A and form A", "atoms_move_by_Å": [1.94, 1.48, 0.93], "saddle_above_the_lowest_form_eV": 0.33}, {"between": "form B and form B", "atoms_move_by_Å": [1.8, 1.7, 0.89], "saddle_above_the_lowest_form_eV": 0.34}], "energy_above_the_lowest_form_eV": {"form A": 0.0, "form C": 0.13, "form B": 0.18}, "neighbours_of_the_atom_that_moves_farthest": {"at_the_limiting_saddle": "2 In at 2.58 to 2.78 Å and 2 Se at 2.53 to 2.79 Å", "nearest_other_atom_there": "Se at 3.59 Å", "nearest_In_there_had_they_not_moved": "2.21 to 2.50 Å"}, "size_correction_in_the_barrier_eV": 0.06, "by_the_learned_potential_alone": {"barrier_eV": 0.32, "energies_along_the_limiting_hop_without_size_correction_eV": [0.0, 0.06, 0.17, 0.31, 0.15, 0.03, 0.0], "limiting_hop_bows_by_Å": 0.1}}, "structure": {"cell": {"a": 7.192, "c": 19.346}, "sites": [["In", "6a", 0.0096, 0.3109, 0], ["In", "6a", 0.0167, 0.6717, 0.1389], ["Se", "6a", 0.0305, 0.6643, 0.3514], ["Se", "6a", 0.0418, 0.6946, 0.0029], ["Se", "6a", 0.0748, 0.346, 0.1462]], "relaxed_in": "r²SCAN+rVV10", "starting_structure": "a measured one from the Crystallography Open Database"}, "ground_state": {"method": "r²SCAN+rVV10", "program": "dft", "energy_above_hull_meV_per_atom": 0, "magnetic_order": "none"}, "notes_on_the_results": {"notes": ["As the potential relaxes it, without DFT, the interstitial can rest in several forms. Form A is a pair of Se atoms 2.35 Å apart, in place of one on a site of Se1. Form B, which is 0.06 eV higher, is a pair of Se atoms 2.52 Å apart, in place of one on a site of Se3. Form C, which is 0.11 eV higher, is at (0.12, 0.49, 0.22), with 1 In at 2.53 Å and 1 Se at 2.35 Å. Form D, which is 0.28 eV higher, is a pair of Se atoms 2.38 Å apart, in place of one on a site of Se1. Form E is 0.32 eV higher, F is 0.56 eV higher and G is 0.71 eV higher.", "The interstitial and the saddle were both started with a spin, and ended with none.", "On the potential's interstitial and saddle, r²SCAN+rVV10 found forces of 0.07 eV/Å (rms). Relaxing them in r²SCAN+rVV10 moved atoms by up to 0.06 Å. That took 1 step for the interstitial and 1 step for the saddle.", "Of 53 candidate hops, the potential has a finished band for 13. The search dropped 6 of the 53 beforehand, for lying over about 5 eV halfway or for sliding to another resting place. With no correction for the cell's size, it has the limiting hop's top at 0.31 eV. The lowest hops that this calculation left to the potential are one from form C to form B, in which 3 atoms move together, by 2.26, 1.63 and 0.89 Å, with its top at 0.44 eV; one from form C to form B, in which 2 atoms move together, by 1.54 and 0.89 Å, at 0.45 eV; one from form C to form D, in which 2 atoms move together, by 1.92 and 1.15 Å, at 0.51 eV. Those with no finished band include one from form B to form E, in which 3 atoms move, by 3.28, 0.90 and 0.89 Å, whose roughly relaxed middle lies at 0.42 eV.", "No barrier is given for all three directions, since one candidate hop's saddle wasn't reached or wasn't sought, and the learned potential's rough energy halfway along it, 0.47 eV in this supercell, leaves open that this hop gives a lower path, once 0.05 eV is allowed for that energy's error.", "For such a defect a potential can be much farther from DFT than for a simple ion in a salt. To the potential this lattice is squeezed, with a mean pressure of 0.6 GPa, which can shift its own values.", "In the supercell the potential has 0.28 eV for the saddle that limits its own easiest path, and on the same structures, with no atom moved, a second potential, PET-OMat, has 0.30 eV."]}, "run_times": {"this_property": ["The learned potential PET-MAD, relaxations and nudged elastic bands for an interstitial's hops, then single points of the smaller cell in PET-OMat (91 atoms, at least 13 paths, minima and saddles relaxed again with 271 atoms): 2.8 h on 16 vCPUs (AMD EPYC).", "The learned potential PET-MAD, finite-difference Hessian to precondition DFT's steps, 5 runs (91 atoms): 74 to 90 s each on 4 vCPUs (AMD EPYC), summing to 7.0 min.", "r²SCAN+rVV10 single point, 10 runs (91 atoms, 1 k-point, spin-polarised): 46 to 64 s each on 16 vCPUs (AMD EPYC), summing to 8.7 min.", "Together these used 48 vCPU-hours."]}}